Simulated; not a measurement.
{"film": "amorphous InGaZnO₄", "defect": "one added H", "method": "Plane-wave PAW DFT in VASP 6.6.1, with the potentials In_d, Ga_d_GW, Zn, O and H, at 450 eV, in a periodic amorphous cell of about 72 metal atoms, made self-consistent at the one k-point (¼, ¼, ¼). Each run begins with a rough one in PBEsol, which in a charged cell gives a BRMIX warning, as it starts from neutral atoms. Every run is a single point at a structure that r²SCAN relaxed in our DFT code, in a cell that a learned potential had quenched. A defect's structure is a minimum from a search about one site. It needn't be the lowest there, nor its charge the stable one. The cell has one defect for about 100 O, and a uniform background cancels any charge. Its O are matched to the perfect film's by the least movement, which also names any vacant site, and a distance from the defect is from the nearest of that site and its H. r²SCAN and LAK are meta-GGAs, and HSE06 is a screened hybrid. A shift is a core electron's binding energy, as XPS sees it, less its element's mean in the perfect cell. An initial-state shift has no hole, and is that of the depth of r²SCAN's 1s level, for the metals too. A shift with the hole comes from the cost in total energy of taking an electron from one atom's O 1s, In 3d, Ga 2p or Zn 2p shell and out of the cell, while the valence electrons relax, without spin, and the atoms and the other core electrons are held. That cost less the 1s level's depth is set against its mean over eight O, or two atoms of that metal, drawn at random from the perfect cell, and the difference is added to the initial-state shift. A defect's cell is aligned with the perfect one on the levels of the half of the atoms that lie furthest from the defect. The atoms described are any hydroxyl's O, the nearest metal to any H on metal and, where electrons are trapped, the nearby metal or pair of metals whose spheres gain most s electrons in r²SCAN. Beside an H, those must also match the metals that hold the electrons in our DFT code. If that leaves no O or no metal, the most changed one is added, which is that within 4 Å whose 1s level the defect moves most, up or down. In, Ga and Zn count as bonded to O within 2.65, 2.35 and 2.5 Å, and to H within 2.45, 2.2 and 2.25, and H to O within 1.3.", "film's_making": "The film is modelled by 8 cubic, periodic and stoichiometric cells of 168 atoms, with no surface and no hydrogen of their own. A learned potential cooled each from a melt, at 10 K/ps from 1,900 to 700 K, at no pressure. r²SCAN relaxed the cells to zero pressure, though a cube keeps a shear stress of about 1 GPa, and aged them: it put a vacancy (neutral, and +2) or a proton at each O, or a hydride beside each metal atom, relaxed, undid that and relaxed again, and kept any form that was over 0.04 eV lower with no O–O or metal–metal bond. A wider search can still find lower ones. A sputtered or ALD film isn't made so, and its structure may differ.", "known_errors": "An initial-state shift can have the wrong sign beside a defect: in our first 450 or so defects, r²SCAN's hole added 0.4 to 1.0 eV at a hydroxyl, and took 0.3 to 1.0 eV from a metal with trapped electrons, 0.2 ± 0.1 from a hydride's metal and 0.1 ± 0.2 from an O beside a vacancy. Beside a charged defect that was alone, with no free carriers, the shifts would be roughly 0.2 eV higher for each positive charge and lower for each negative one, which can be 100% of them, and that isn't added. The few drawn atoms leave the zero of the shifts with a hole unsure by about 0.04 eV, or 8% of a shift of 0.5 eV. In five defects' cells, a cutoff of 600 eV or four k-points moved r²SCAN's shifts by at most 0.01 eV, or 2% of their mean size. Between gases, such shifts were within about 5% of those of PySCF with all electrons, though each metal had only two or three gases. No larger cell was tried, and no second code has repeated a film.", "lab_check": "Against hydroxyls' measured O 1s shifts in eight crystalline hydroxides and oxyhydroxides, r²SCAN's were 14% (0.16 eV) off on average, mostly too small, which passes our bar of 25%. LAK's and HSE06's were 12% off. In amorphous InGaZnO₄, ZnGa₂O₄ and ZnAl₂O₄, seven separations of O 1s from a metal's line, less the same in that metal's own oxide, were 92% (0.23 eV) off in r²SCAN, which misses that bar, though the sources themselves scatter by 0.1 to 0.3 eV. The shifts of metal–metal bonds in GaSe and InSe had the right sign and were 33% too small, but are too few for a test. No shift at a vacancy or a hydride was checked.", "series": "XPS shifts: added H atoms in amorphous InGaZnO₄", "cell": {"name": "cell 3, site 119", "atoms_with_no_defect": "In24 Ga24 Zn24 O96", "side_Å": 12.92, "film's_density_g/cm³": 5.84}, "charge": "−1", "hydrogen_is": "a hydroxyl", "atoms_within_4_Å_of_the_defect_or_described_below,_by_their_numbers_in_this_cell,_xyz_in_Å": "H 168: 0.00 0.00 0.00; O 95: -0.45 0.36 -0.82; O 166: 0.55 -0.57 1.30; Zn 55: -2.34 -0.13 -0.57; Ga 30: 1.95 0.70 1.37; Ga 35: 0.35 0.28 -2.47; In 15: 0.55 -2.60 0.66; O 165: 1.89 2.07 0.21; O 117: -2.31 -1.23 1.03; Zn 60: 0.12 -0.34 3.14; O 72: 3.23 -0.35 0.66; O 103: -1.13 -3.07 -0.58; O 83: 2.17 0.35 -2.53; O 161: 1.95 -2.78 -0.90; O 153: -2.64 1.64 -1.67; O 108: -0.30 -1.20 -3.34; O 119: -2.94 1.80 1.10; O 140: 1.43 1.29 3.08; O 98: -0.67 3.38 1.20; Zn 63: 3.50 -0.21 -1.24; Ga 43: 0.89 3.64 0.00; In 18: -2.09 3.13 -0.33; O 134: -0.19 1.81 -3.42; O 156: -1.65 0.65 3.50; Ga 47: -2.61 -2.97 0.51; In 13: -0.40 -4.39 2.57", "about_this_form": ["Its H is bonded as at charge +1, and metals nearby trap the two further electrons. Except in Ga-rich films with no In, such forms nearly always lie over their site's form at +1 in HSE06, even with the Fermi level at the conduction edge.", "The film doesn't go back once this defect is undone, so its changes include a lasting rearrangement."], "atoms": [{"line": "O 1s of atom 95", "is": "a hydroxyl's O", "neighbours_(and_how_many_O_each_metal_has)": "Ga at 1.83 Å (4 O), Zn at 1.97 Å (4 O); H at 1.003 Å", "from_the_defect_Å": 1.0, "in_the_perfect_film": "Ga at 1.90 Å (4 O), Ga at 2.00 Å (5 O), In at 2.11 Å (5 O), Zn at 2.25 Å (5 O)", "moved_from_there_Å": 0.77, "initial-state_shift_in_r²SCAN_eV": 0.28, "of_which_the_change_from_the_perfect_film_eV": -0.12, "shift_with_the_hole_eV": {"r²SCAN": 1.03, "LAK": 1.13, "HSE06": 1.01}}, {"line": "In 3d of atom 15", "is": "a metal with a share of the trapped electrons", "neighbours": "O at 2.10, 2.13 and 2.14 Å; nearest metal In at 2.79 Å", "from_the_defect_Å": 2.74, "in_the_perfect_film": "O at 2.02, 2.04, 2.06, 2.11 and 2.55 Å; nearest metal Ga at 3.00 Å", "moved_from_there_Å": 0.8, "s_electrons_gained_in_r²SCAN": 0.13, "initial-state_shift_in_r²SCAN_eV": 0.21, "of_which_the_change_from_the_perfect_film_eV": 0.45, "shift_with_the_hole_eV": {"r²SCAN": -0.27, "LAK": -0.3, "HSE06": -0.3}}, {"line": "In 3d of atom 13", "is": "a metal with a share of the trapped electrons", "neighbours": "O at 2.10, 2.23, 2.25, 2.36 and 2.44 Å; nearest metal In at 2.79 Å", "from_the_defect_Å": 5.1, "in_the_perfect_film": "O at 2.08, 2.08, 2.13, 2.27, 2.30 and 2.45 Å; nearest metal Zn at 3.19 Å", "moved_from_there_Å": 0.15, "s_electrons_gained_in_r²SCAN": 0.11, "initial-state_shift_in_r²SCAN_eV": 0.14, "of_which_the_change_from_the_perfect_film_eV": 0.22, "shift_with_the_hole_eV": {"r²SCAN": -0.36, "LAK": -0.36, "HSE06": -0.41}}], "other_atoms_within_4_Å": {"columns": "the atom (and its neighbours), its distance from the defect in Å, its initial-state shift in r²SCAN, and the change in that from the perfect film, in eV", "rows": ["O 166 (InGaZn, was In2Zn) 1.52 0.00 0.28", "Zn 55 (4 O, was 5 O) 2.41 0.05 -0.02", "Ga 30 (4 O) 2.48 -0.09 -0.16", "Ga 35 (4 O, was 5 O) 2.51 0.02 -0.11", "O 165 (Ga3) 2.81 0.00 -0.04", "O 117 (InGaZn) 2.82 -0.04 -0.02", "Zn 60 (4 O) 3.16 0.08 0.30", "O 72 (InGaZn, was In2GaZn) 3.32 -0.66 -0.69", "O 103 (InGaZn) 3.32 -0.57 -0.07", "O 83 (Ga2Zn) 3.36 0.13 0.06", "O 161 (InGaZn) 3.51 0.09 0.03", "O 153 (InGaZn2, was InGa2Zn) 3.53 -0.07 0.17", "O 108 (InGa2) 3.57 -0.05 0.03", "O 119 (InGaZn, was InGaZn2) 3.62 -0.12 -0.27", "O 140 (Ga2Zn2, was GaZn3) 3.64 0.35 -0.11", "O 98 (In2GaZn) 3.65 -0.02 0.02", "Zn 63 (4 O) 3.72 -0.64 -0.43", "Ga 43 (5 O) 3.74 -0.06 0.19", "In 18 (5 O, was 6 O) 3.78 0.04 0.10", "O 134 (InGa2, was InGa2Zn) 3.87 0.24 0.31", "O 156 (In2Zn2) 3.92 0.22 0.56", "Ga 47 (4 O) 3.99 -0.23 0.04"]}, "initial-state_shifts_in_r²SCAN_of_the_cell's_95_O_other_than_a_hydroxyl's": {"mean_change_from_the_perfect_film_of_the_14_within_4_Å_eV": 0.02, "greatest_eV": {"here": 0.95, "at_the_same_sites_in_the_perfect_film": 1.0}, "number_over_+0.8_eV": {"here": 3, "at_the_same_sites_in_the_perfect_film": 2}}, "rough_addition_to_the_shifts_beside_the_defect_if_it_were_alone,_with_no_background_or_free_carriers,_as_a_point_charge_in_the_film's_calculated_static_permittivity_eV": -0.2, "mean_seconds_for_one_hole_on_16_vCPUs,_with_the_last_two_starting_from_r²SCAN's_orbitals": {"the start in PBEsol": 244, "r²SCAN": 460, "LAK": 584, "HSE06": 3000}, "run_times": ["r²SCAN ground state, with core levels and field gradients, in VASP, 2 runs (168 to 169 atoms): 440 to 533 s each on 16 vCPUs (AMD EPYC, Intel Xeon).", "single points with a core hole in r²SCAN, then LAK, then HSE06, in VASP, 3 runs (169 atoms): 3,828 to 4,899 s each on 16 vCPUs (AMD EPYC).", "LAK ground state, with core levels and field gradients, in VASP (169 atoms): 1,008 s on 16 vCPUs (AMD EPYC).", "HSE06 ground state, with core levels and field gradients, in VASP (169 atoms): 3,637 s on 16 vCPUs (Intel Xeon)."]}